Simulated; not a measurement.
{"formula": "GaVMoO6", "space_group": "P4_2nm", "property": "band gap and magnetic moments under pressure", "method": {"name": "r²SCAN+U (U = 1 eV on V and 2.7 eV on Mo), from cells of slightly less and more volume with the shape and atoms relaxed, at 0 K", "program": "dft", "known_error": "In our tests of r²SCAN on nine mostly stiff crystals without moments, the gap's dE/d ln V was on average 1.0 eV from the measured one and its dE/dP 7 meV per GPa, though a soft crystal's error per GPa can be many times that, and those tests say nothing of a magnet's slopes."}, "notes": ["The remaining notes are on the crystal's structure and ground state.", "The gap in r²SCAN+U may be too narrow, but a U on Mo or W can also open a gap in a crystal that is really a metal.", "r²SCAN+U can choose the wrong magnetic order, or give one to a crystal that really has none.", "A U can give moments to a compound with one d electron that really has none, as it does the metal SrVO₃, and VO₂, whose ions really pair."], "structure": {"cell": {"a": 4.502, "c": 9.159}, "sites": [["Ga", "2a", 0, 0, 0], ["V", "2a", 0, 0, 0.3369], ["Mo", "2a", 0, 0, 0.665], ["O", "4c", 0.1957, 0.1957, 0.4982], ["O", "4c", 0.201, 0.201, 0.1691], ["O", "4c", 0.2054, 0.2054, 0.8336]], "relaxed_in": "r²SCAN+U (U = 1 eV on V and 2.7 eV on Mo)", "starting_structure": "a calculated one from the Alexandria database"}, "values": {"gap_slope_with_pressure_meV_per_GPa": -4.9, "gap_slope_with_log_volume_eV": 1.2, "least_direct_gap_slope_with_log_volume_eV": 1.2, "log_moment_slope_with_log_volume": 0.53, "hydrostatic_bulk_modulus_GPa": 245}, "ground_state": {"method": "r²SCAN+U", "program": "dft", "energy_above_hull_meV_per_atom": 18, "band_gap_eV": 1.31, "magnetic_order": "antiferromagnetic"}, "notes_on_the_results": {"notes": ["With 2% less and more volume (steps of 0.02 in ln V), and the shape and atoms relaxed, in the same magnetic order, the pressure changes by +5.13 and −4.67 GPa, which is a bulk modulus of 245 GPa. Each 1% of volume changes a by 0.36% and c by 0.27%.", "The r²SCAN+U gap changes by −25 meV when squeezed and by +23 meV when stretched, so dE/d ln V is 1.20 eV and dE/dP is −4.9 meV per GPa.", "The least direct gap changes by −25 meV when squeezed and by +23 meV when stretched, so its dE/d ln V is 1.20 eV and its dE/dP is −4.9 meV per GPa.", "The integral of the spin density's size, which is 0.26 μB per atom, changes by −1.01% when squeezed and by +1.10% when stretched, so d ln m/d ln V is 0.53."]}, "run_times": {"this_property": ["r²SCAN+U relaxation in a fixed cell, 5 runs (36 atoms, 100 k-points, spin-polarised): from 35 s (3 steps) to 75 s (5 steps) on 16 vCPUs (AMD EPYC), summing to 4.3 min.", "r²SCAN+U single point with band energies, 3 runs (36 atoms, 100 k-points, bands at 33 k-points, spin-polarised): 43 to 59 s each on 16 vCPUs (AMD EPYC), summing to 2.5 min.", "Together these used 1.8 vCPU-hours."]}}